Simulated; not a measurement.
{"formula": "Sr3Cu9Ga2", "space_group": "Immm", "property": "relaxed structure and formation energy", "method": {"name": "r²SCAN", "program": "dft", "known_error": "On alloys and other crystals with few anions or none in our tests, it missed measured formation enthalpies by 0.05 eV per atom and volumes by 1.5% on average. Its competing phases and elements may have used any of our builds. Put on one zero, their energies agreed within 0.13 meV per atom in nine of ten, but about one magnetic run in fifty ended in another state."}, "notes": ["A learned potential took the relaxation's first steps, and DFT finished it. No distortion of lower symmetry was looked for, except any that an order of spins or orbitals brings, so the crystal may be unstable against one.", "The hull is built from a list of measured and predicted phases of these elements, in the same method. Most of those were relaxed by a learned potential and then loosely by DFT, which in a few left the potential's cell as it was.", "In our tests the cohesive energies of 22 transition metals missed by 0.4 eV per atom on average, and a compound carries its elements' errors in proportion.", "The states at the Fermi level are averaged over about 0.1 eV.", "A label such as Sr1 counts that element's sites, in the structure's order.", "The formation energy is relative to fcc Sr (ferromagnetic in r²SCAN, unlike the real metal; the moments lower that metal by about 8 meV per Sr atom), fcc Cu and α-Ga.", "Our list of phases has no other structure of this formula, so none was compared."], "structure": {"cell": {"a": 4.189, "b": 10.096, "c": 12.339}, "sites": [["Sr", "2a", 0, 0, 0], ["Sr", "4i", 0, 0, 0.3025], ["Cu", "2d", 0.5, 0, 0.5], ["Cu", "8l", 0, 0.2856, 0.1051], ["Cu", "8l", 0, 0.2902, 0.3043], ["Ga", "4h", 0, 0.2278, 0.5]], "relaxed_in": "r²SCAN", "before_relaxation": {"source": "a calculated one from the Alexandria database", "space_group": "Immm", "cell": {"a": 4.225, "b": 10.17, "c": 12.519}, "sites": [["Sr", "2a", 0, 0, 0], ["Sr", "4i", 0, 0, 0.3025], ["Cu", "2d", 0.5, 0, 0.5], ["Cu", "8l", 0, 0.2852, 0.1057], ["Cu", "8l", 0, 0.2942, 0.3047], ["Ga", "4h", 0, 0.2264, 0.5]]}}, "values": {"formation_energy_eV_per_atom": -0.113, "energy_above_hull_meV_per_atom": 67, "cohesive_energy_eV_per_atom": 3.41, "band_gap_eV": 0.0, "states_at_fermi_level_per_eV_per_atom": 0.39, "unenhanced_sommerfeld_coefficient_mJ_per_K2_per_mol_of_atoms": 0.93, "density_g_per_cm3": 6.2, "volume_Å3_per_atom": 18.64, "magnetic_order": "none", "dimensions_of_bonding": 3, "is_polar": false, "nearest_neighbours_Å": {"Cu–Cu": 2.46, "Cu–Ga": 2.47, "Sr–Cu": 2.93}, "neighbours": {"Sr1": "12 Cu (4 at 3.16 and 8 at 3.84 Å), 4 Ga at 3.46 Å and 2 Sr at 3.73 Å", "Sr2": "12 Cu at 2.93 to 3.26 Å, 2 Ga at 3.35 Å and 1 Sr at 3.73 Å", "Cu1": "4 Cu at 2.52 Å, 4 Ga at 3.11 Å and 4 Sr at 3.21 Å", "Cu2": "5 Cu at 2.46 to 2.59 Å, 2 Ga at 2.47 Å and 3 Sr (1 at 3.16 and 2 at 3.22 Å)", "Cu3": "5 Cu (1 at 2.46, 2 at 2.49 and 2 at 2.62 Å), 1 Ga at 2.50 Å and 5 Sr (1 at 2.93, 2 at 3.26 and 2 at 3.84 Å)", "Ga": "8 Cu (4 at 2.47, 2 at 2.50 and 2 at 3.11 Å) and 4 Sr (2 at 3.35 and 2 at 3.46 Å)"}, "lowest_mixture_of_other_formulas": [{"formula": "SrCu2Ga", "space_group": "R-3m", "share_of_atoms": 0.571, "formation_energy_eV_per_atom": -0.279, "structure_is_from": "the Materials Project"}, {"formula": "SrCu3", "space_group": "R-3m", "share_of_atoms": 0.229, "formation_energy_eV_per_atom": -0.062, "structure_is_from": "OQMD"}, {"formula": "SrCu13", "space_group": "Fm-3c", "share_of_atoms": 0.2, "formation_energy_eV_per_atom": -0.031, "structure_is_by_analogy": true}], "energy_above_that_mixture_meV_per_atom": 67}, "notes_on_the_results": {"notes": ["No lower state came from starting with parallel spins."]}, "run_times": {"relaxation_and_ground_state": ["The learned potential PET-MAD, first guess at the structure, which DFT may not use (14 atoms): 13 s on 4 vCPUs (AMD EPYC).", "r²SCAN single point, 2 runs (14 atoms): 17 s (40 k-points, spin-polarised) and 17 s (135 k-points, light settings) on 4 vCPUs (Intel Xeon).", "r²SCAN single point, 3 runs (14 atoms): from 12 s (135 k-points, spin-polarised, light settings) to 15 s (375 k-points) on 16 vCPUs (Intel Xeon), summing to 40 s.", "r²SCAN relaxation, 2 runs (14 atoms): 20 s (135 k-points, 6 steps) and 35 s (375 k-points, 5 steps) on 16 vCPUs (Intel Xeon).", "r²SCAN single point with band energies (14 atoms, 160 k-points, bands at 166 k-points): 40 s on 16 vCPUs (Intel Xeon).", "Together these used 39 vCPU-minutes."]}}